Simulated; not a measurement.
{"formula": "BaPdSnBi", "space_group": "Cmcm", "property": "electric field gradients and quadrupole couplings", "method": {"name": "r²SCAN+rVV10", "program": "our DFT code", "known_error": "In our tests on 74 crystals, 83 quadrupole couplings of various elements lay typically 10% from the measured ones, and within 25% four times in five, though small ones can be far off."}, "notes": ["The gradients are for atoms at rest. Vzz is the tensor's principal value of largest size. A coupling is the size of eQVzz/h, for the isotope's tabulated quadrupole moment Q (Stone, IAEA, INDC(NDS)-0833, 2021, and for Bi arXiv:2503.19488). The gradients are calculated with harder PAW data than usual, which can change the gradients at elements other than Bi by about a tenth.", "Spin–orbit coupling is left out, which can move the gradients at and beside Sn and Bi. In our tests it moved some heavy elements' by next to nothing, and Bi's in Bi₂Se₃ by over half.", "The gradient at Pd is what is left of large parts that cancel. In our repeats of gradients over 0.3 × 10²¹ V/m² that passed our other checks, our DFT code's and VASP's sizes differed by over a quarter at 3 of 36 sites of Pd and 12 of 55 of Pt."], "caution": "Some of these results are doubtful; see the notes after them.", "structure": {"cell": {"a": 4.879, "b": 19.479, "c": 4.88}, "sites": [["Ba", "4c", 0, 0.1069, 0.25], ["Pd", "4c", 0, 0.3099, 0.25], ["Sn", "4c", 0, 0.7489, 0.25], ["Bi", "4c", 0, 0.4503, 0.25]], "relaxed_in": "r²SCAN+rVV10", "starting_structure": "a calculated one from the Open Quantum Materials Database"}, "values": {"sites": {"Ba": {"Vzz_1e21_V_per_m2": 2.34, "asymmetry": 0.88, "isotope": "137Ba", "quadrupole_coupling_size_MHz": 13.4, "highest_NQR_line_MHz": 7.5}, "Pd": {"Vzz_1e21_V_per_m2": 1.6, "asymmetry": 0.75, "isotope": "105Pd", "quadrupole_coupling_size_MHz": 25.5, "highest_NQR_line_MHz": 7.03}, "Sn": {"Vzz_1e21_V_per_m2": -12.3, "asymmetry": 0.34}, "Bi": {"Vzz_1e21_V_per_m2": -72.8, "asymmetry": 0.25, "Vzz_axis": "along a", "isotope": "209Bi", "quadrupole_coupling_size_MHz": 743, "highest_NQR_line_MHz": 123}}}, "ground_state": {"method": "r²SCAN+rVV10", "program": "our DFT code", "energy_above_hull_meV_per_atom": 21, "magnetic_order": "none"}, "notes_on_the_results": {"notes": ["By Löwdin's projections, Bi's p orbital along the axis of Vzz holds 1.35 electrons, and the two across it 1.01 each on average. These counts move charge from anions to cations, so they compare only between sites with like neighbours, and to about 0.03 electron. In our tests such counts followed large changes of a gradient, but not always those of about 10%.", "At Ba, Pd and Sn, a coarser mesh of k-points may change the gradient by up to a quarter, or by 0.04 × 10²¹ V/m² where it is small.", "Where the asymmetry is near 1, Vzz's sign and axis say little."]}, "run_times": {"this_property": ["Our DFT code, r²SCAN+rVV10 single point with electric field gradients, 2 runs (8 atoms, 800 eV cutoff): 56 s (800 k-points) and 1.7 min (1,944 k-points) on 16 vCPUs (AMD EPYC).", "Our DFT code, r²SCAN+rVV10 single point (8 atoms, 384 k-points): 13 s on 16 vCPUs (AMD EPYC).", "Together these used 46 vCPU-minutes."]}}